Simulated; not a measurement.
{"title": "A matched pair for the selective deposition of HfO₂: Hf(MeCp)₂Me(OMe), with no inhibitor, on H-terminated Si(110) and on SiO₂", "precursor": "Hf(MeCp)₂Me(OMe) [methoxo(methyl)bis(methylcyclopentadienyl)hafnium]", "series": ["Selective deposition: Hf(MeCp)₂Me(OMe) [methoxo(methyl)bis(methylcyclopentadienyl)hafnium], with no inhibitor, on two surfaces. The first is each member in turn, and the second is amorphous SiO₂ with 4.1 OH per nm²", "Selective deposition: each precursor, with no inhibitor, on two surfaces. The first is Si(110), with one H on each top Si atom, and the second is amorphous SiO₂ with 4.1 OH per nm²"], "method": "Plane-wave PAW DFT, on periodic slabs. Learned potentials quenched any glass and proposed the poses and paths, and r²SCAN+rVV10 refined the lowest, so it gives the structures, bond lengths and charges. The other functionals' energies are single points on those structures, with hybrids only where the slab has a gap. A lower pose or path may exist, and only a few sorts of first reaction were searched.", "known_errors": "Such calculations failed our test of whether they predict a measured selectivity. A kinetic rule, which we fixed beforehand, turned their energies into a call of growth on one surface, on the other, or with no selectivity. It was right for 22 of 50 published cases (44%), where always saying “no selectivity” is right for 25. Of the 25 selective cases it got 6 and had 3 backwards, and it called 9 of the other 25 selective. Where all the functionals agreed it was right for 19 of 38. On 24 further cases it got 11, as does that same guess. This tests the slabs, the energies and that rule together, and says nothing of any one energy's accuracy. The simpler comparisons of rates that are given here weren't tested themselves, and neither they nor the methods' agreement should be read as a forecast of whether or where a film grows. Each surface is one small, ideal patch, which is taken to stay as it is. A rate is that of the most reactive site that was found, however scarce, so a face with few such sites can seem as reactive as one with many. Steps, grain boundaries, dirt, later reactions, the precursor's decomposition in the gas and the growth of nuclei are left out, so a ratio of first steps' rates isn't a film's selectivity. This method's transition states missed our check against measurements: r²SCAN+rVV10 put 18 of 19, mostly of small molecules on silicon and metals, lower against the gas than experiments do, and was off by 0.38 eV on average (76% of their mean size, or 3.7 decades in a rate at 250 °C), and rev-vdW-DF2 by 0.30 eV (59%). A second check judged r²SCAN+rVV10's mean errors by pass marks that we fixed beforehand. Its measurements are mostly of small molecules, and its desorptions mostly of weakly bound ones, near 200 K. The 55 free-energy barriers to desorption from metals were 22% off, mostly too high, which passes, but is no better than guessing one value for all (rev-vdW-DF2 was 30% off, mostly too low, and misses). Without Au and Ag r²SCAN+rVV10's error is 32%, which would miss. The 31 on bare oxides and graphite were 18% off, which passes (rev-vdW-DF2 was 29% off, and misses). The 20 prefactors of desorption were 1.5 decades off, mostly too high, which only just passes, but is no better than guessing one value for all. The 16 free-energy barriers to a first reaction on metals were 26% off, mostly too low, which misses (rev-vdW-DF2 was 26% off, mostly too low, and misses). The 14 free-energy barriers to a layer's decomposition on metals were 51% off, mostly too high, which misses, and is no better than guessing one value for all (rev-vdW-DF2 was 50% off, and misses). The worst was four times too high, in a perfect layer that left its fragments no free site, and 3 more layers gave no value. The 10 chances that a precursor reacts at a collision were 4.2 decades off, too high in 8, which misses, and is no better than guessing one value for all (rev-vdW-DF2 was 4.0 decades off, too high in 8, and misses). About half of those references are our estimates from the dose that saturates a face, whereas the calculation is for its best site. The 12 chances that H₂ or CH₄ reacts at a collision with a metal were 1.6 decades off, too high in 12, which passes (rev-vdW-DF2 was 1.0 decades off, too high in 10, and passes). The 43 full layers' densities were 27% off, which misses. On metals the outcome was right for 42 of 43 molecules that react on heating, and 18 of 27 that leave whole, which misses. Another 5 of its slowest cases hadn't ended. No rate was checked for a precursor of Mo, Ru or Hf, on a native oxide, or for any precursor on a layer. The SiO₂ slab isn't in its lowest form. The values here count from the slab as it was prepared, unless they say otherwise.", "definitions": "Energies are electronic ones, in eV, with no zero-point term. A binding energy, a top and a reaction energy count from the surface and the molecule apart, and are negative where they lie lower. A reaction's top is its highest saddle, or what stands in for one, and its products may lie higher still. Its barrier is that top above the whole molecule's bound state, as it's given. No barrier was searched between that state and the gas or a path's start, so the desorption barrier is taken as the binding's size. A reaction's values are those of the site where its path was followed, and its product may lie lower at another. A table of the fastest reaction's rates takes each method's own fastest at each temperature. A star marks what is bound to the surface, and ·H a molecule or ligand that has taken up a hydrogen.", "rates": {"about": "Rates are by transition-state theory, from each named method's energies on r²SCAN+rVV10's structures, with a value for each temperature. The spread is the range of the methods' logarithms. rev-vdW-DF2 and optB88-vdW are close kin, so their agreement shows little. Gases are ideal, with their translation, rigid rotation, symmetry number and spin. Calculated vibrations are r²SCAN+rVV10's harmonic ones, of the whole molecule and of the surface's light atoms that it engages. A small imaginary one counts as real, and any under 50 cm⁻¹ is raised to that. Estimated vibrations come from a rule of ours, which turns a gas's rigid motions into soft vibrations and is fitted to calculated ones, so their prefactors are only typical ones. On 919 calculated states, most of them outside that fit, it misses the free energy's thermal part by 12% on average (about 13-fold in a rate at 280 °C), and by far more with bulky ligands, so it's shifted to match a like calculated state where there is one. Every site is taken to cover 0.2 nm², to match the calculated one, to ignore its neighbours and to trap each molecule that strikes it while it's empty. Desorption follows from that by detailed balance. “At once” marks a constant over kT/h, about 10¹³ s⁻¹, where this theory fails and no spread is given. A reaction's rate is how fast an unreacted site is converted for good, if that were its only reaction. A product can fall back until its by-product leaves, or until a further step uses it up, which is assumed to take a second. Only the time that a site spends unreacted is counted, so a rate can exceed that step's. The rate includes the wait for a molecule, so it can't exceed the collisions, and methods that all reach that limit may still differ on the barrier. Tunnelling, other conformers and a weakly bound molecule's free gliding are left out, so the spread isn't the whole error. These are single steps on an ideal face, and not rates of growth.", "celsius": [150, 250, 350], "pressures_Pa": {"precursor": 10}}, "surfaces": {"H-terminated Si(110)": {"is": "Si(110), with one H on each top Si atom", "slab's_band_edges_from_the_vacuum_eV": {"r²SCAN+rVV10": {"highest_filled": -5.3, "lowest_empty": -3.23}, "HSE06-D3(BJ)": {"highest_filled": -5.52, "lowest_empty": -3.02}}}, "SiO₂": {"is": "amorphous SiO₂ with 4.1 OH per nm²", "note": "This is one patch of 1.5 nm² of one glass, whose sites differ from each other and from other patches'. It has strained small rings, and hollows about 5 Å deep.", "its_form_here": "These are the values of another form of the surface, 0.02 eV below the prepared one in r²SCAN+rVV10, to which it relaxed once a molecule was taken off.", "slab's_band_edges_from_the_vacuum_eV": {"r²SCAN+rVV10": {"highest_filled": -7.93, "lowest_empty": -1.73}, "HSE06-D3(BJ)": {"highest_filled": -8.87, "lowest_empty": -1.54}}}}, "precursor_on_the_clean_surfaces": {"H-terminated Si(110)": {"cell": "1.25 nm², 84 atoms before the gas, 2×2 k-points and 540 eV", "whole_molecule": {"held_by": "no bond or hydrogen bond, going by distances", "shortest_distances_Å": {"its H to the face's Si": 3.06}, "binding_energy_eV": {"r²SCAN+rVV10": -0.57, "rev-vdW-DF2": -0.57, "optB88-vdW": -0.81, "HSE06-D3(BJ)": -0.72, "ωB97M-V": -0.71, "spread": "0.24 eV (42%)"}, "vibrations": "calculated", "desorption": {"log10_rate_constant_per_second": {"r²SCAN+rVV10": [12.6, "at once", "at once"], "rev-vdW-DF2": [12.5, "at once", "at once"], "optB88-vdW": [9.6, 11.3, 12.4], "HSE06-D3(BJ)": [10.7, 12.2, 13.1], "ωB97M-V": [10.8, 12.3, "at once"], "spread": [3.0, null, null]}}}, "fastest_reaction_by_r²SCAN+rVV10_at_250_C": {"equation": "Si–H* + Hf(MeCp)₂Me(OMe) → Si–Hf(MeCp)₂(OMe)* + CH₄", "sort": "exchange of its Me with the face's Si–H", "lengths_at_its_top_Å": {"Si–H, parting": 2.01, "Hf–C, parting": 2.4, "H–C, forming": 1.3, "Hf–Si, forming": 4.34}, "barrier_eV": {"r²SCAN+rVV10": 1.49, "rev-vdW-DF2": 1.43, "optB88-vdW": 1.53, "HSE06-D3(BJ)": 1.43, "spread": "0.10 eV (7%)"}, "top_eV": {"r²SCAN+rVV10": 0.92, "rev-vdW-DF2": 0.86, "optB88-vdW": 0.71, "HSE06-D3(BJ)": 0.71, "spread": "0.21 eV (23%)"}, "reaction_energy_with_the_by_product_in_the_gas_eV": {"r²SCAN+rVV10": -0.38, "rev-vdW-DF2": -0.44, "optB88-vdW": -0.61, "HSE06-D3(BJ)": -0.71, "spread": "0.33 eV (87%)"}, "the_same_with_the_product_settled_to_a_lower_form_which_the_rates_do_not_use_eV": {"r²SCAN+rVV10": -0.63, "rev-vdW-DF2": -0.66, "optB88-vdW": -0.82, "HSE06-D3(BJ)": -0.93, "spread": "0.30 eV (48%)"}, "desorption_barrier_of_the_by_product_eV": {"r²SCAN+rVV10": 0.17, "rev-vdW-DF2": 0.17, "optB88-vdW": 0.24, "HSE06-D3(BJ)": 0.19, "spread": "0.07 eV (41%)"}, "vibrations": "calculated", "log10_prefactor_per_second_at_250_C": 11.8}, "log10_rate_of_the_fastest_reaction_per_site_per_second": {"r²SCAN+rVV10": [-14.1, -11.9, -10.4], "rev-vdW-DF2": [-13.4, -11.3, -9.9], "optB88-vdW": [-11.6, -9.9, -8.7], "HSE06-D3(BJ)": [-11.6, -9.9, -8.7], "spread": [2.5, 2.0, 1.7]}, "other_reactions": [{"equation": "Si–H* + Hf(MeCp)₂Me(OMe) → Si–Me* + HfH(MeCp)₂(OMe)", "r²SCAN+rVV10": {"top_eV": 1.47, "reaction_energy_with_the_by_product_in_the_gas_eV": -0.19}}, {"equation": "Si–H* + Hf(MeCp)₂Me(OMe) → Si–Hf(MeCp)₂Me* + MeOH", "doubts": ["Some of these results are doubtful; see the notes after them."], "r²SCAN+rVV10": {"top_eV": 1.73, "reaction_energy_with_the_by_product_in_the_gas_eV": 1.82, "the_same_with_the_product_settled_to_a_lower_form_which_the_rates_do_not_use_eV": 1.39}, "notes_on_the_results": {"doubts": ["Another proposed path, which might be lower, came to nothing in DFT.", "Its saddle is very loose, or another motion's."]}}]}, "SiO₂": {"cell": "1.45 nm², 101 atoms before the gas, 1×1 k-points and 540 eV", "whole_molecule": {"held_by": "1 hydrogen bond between its O and the face's H", "shortest_distances_Å": {"its O to the face's H": 1.56}, "its_most_stretched_bond": "Hf–O, by 4%", "bader_charge_of_the_bound_molecule_e": 0.09, "binding_energy_eV": {"r²SCAN+rVV10": -1.55, "rev-vdW-DF2": -1.45, "optB88-vdW": -1.84, "HSE06-D3(BJ)": -1.7, "ωB97M-V": -1.61, "spread": "0.39 eV (25%)"}, "vibrations": "calculated", "desorption": {"log10_prefactor_per_second_at_250_C": 20.0, "log10_rate_constant_per_second": {"r²SCAN+rVV10": [2.6, 6.0, 8.2], "rev-vdW-DF2": [3.8, 6.9, 9.0], "optB88-vdW": [-0.9, 3.1, 5.8], "HSE06-D3(BJ)": [0.8, 4.5, 6.9], "ωB97M-V": [1.9, 5.4, 7.7], "spread": [4.7, 3.8, 3.2]}}}, "fastest_reaction_by_r²SCAN+rVV10_at_250_C": {"equation": "O–H* + Hf(MeCp)₂Me(OMe) → O–Hf(MeCp)₂(OMe)* + CH₄", "doubts": ["Some of these results are doubtful; see the notes after them."], "sort": "exchange of its Me with the face's O–H", "lengths_at_its_top_Å": {"O–H, parting": 1.29, "Hf–C, parting": 2.41, "H–C, forming": 1.38, "Hf–O, forming": 3.57}, "barrier_eV": {"r²SCAN+rVV10": 0.81, "rev-vdW-DF2": 0.73, "optB88-vdW": 0.78, "HSE06-D3(BJ)": 0.91, "ωB97M-V": 1.0, "spread": "0.27 eV (33%)"}, "top_eV": {"r²SCAN+rVV10": -0.73, "rev-vdW-DF2": -0.72, "optB88-vdW": -1.06, "HSE06-D3(BJ)": -0.8, "ωB97M-V": -0.61, "spread": "0.45 eV (62%)"}, "reaction_energy_with_the_by_product_in_the_gas_eV": {"r²SCAN+rVV10": -2.88, "rev-vdW-DF2": -2.74, "optB88-vdW": -3.15, "HSE06-D3(BJ)": -2.94, "ωB97M-V": -2.95, "spread": "0.41 eV (14%)"}, "desorption_barrier_of_the_by_product_eV": "The products lie under 0.1 eV higher apart than where the path ended, which may be a strained state.", "vibrations": "calculated and estimated", "log10_prefactor_per_second_at_250_C": 12.4, "notes_on_the_results": {"doubts": ["Another proposed path, which might be lower, came to nothing in DFT."]}}, "log10_rate_of_the_fastest_reaction_per_site_per_second": {"r²SCAN+rVV10": [3.4, 3.3, 2.2], "rev-vdW-DF2": [3.9, 3.1, 2.1], "optB88-vdW": [3.7, 4.1, 4.0], "HSE06-D3(BJ)": [2.4, 3.6, 2.7], "ωB97M-V": [2.5, 2.9, 1.7], "spread": [1.5, 1.2, 2.3]}, "other_reactions": [{"equation": "O–H* + Hf(MeCp)₂Me(OMe) → O–Hf(MeCp)₂Me* + MeOH", "r²SCAN+rVV10": {"top_eV": -0.81, "reaction_energy_with_the_by_product_in_the_gas_eV": -1.07}}]}}, "comparison": {"about": "These are calculated steps on ideal slabs, and no forecast of whether or where a film grows, even where the methods agree. A rule that we built on such steps called 22 of 50 published cases of selective deposition rightly (44%), where always saying “no selectivity” gets 25. What follows comes from the same states as the rates above. The precursor's uptake is how often an empty site gains it for at least a second. Where the bound molecule stays that long, every collision is assumed to count, less any that a calculated saddle before that state turns back. Otherwise it's the collisions times the chance of its likeliest reaction that leaves its central atom there. It has a range where a product can fall back or carry that atom off, or where the whole molecule, if it ignored its neighbours, would fill most sites but leaves within a second, as the further step that uses that state up takes a second or no time. Where r²SCAN+rVV10 has a by-product leave within that second, its calculated exit is the further step, and gives no range.", "log10_of_the_precursor's_uptake_on_H-terminated Si(110)_over_that_on_SiO₂": {"r²SCAN+rVV10": [-18.2, -15.2, -12.6], "rev-vdW-DF2": [-17.4, -14.5, -12.0], "optB88-vdW": [-15.7, -14.0, -12.7], "HSE06-D3(BJ)": [-15.7, -13.6, -11.4], "spread": [2.5, 1.6, 1.3]}, "at_250_C": "By r²SCAN+rVV10, on H-terminated Si(110) the precursor is taken up by reacting (Si–H* + Hf(MeCp)₂Me(OMe) → Si–Hf(MeCp)₂(OMe)* + CH₄), at under 10^-10 s⁻¹. On SiO₂ the precursor is taken up by reacting (O–H* + Hf(MeCp)₂Me(OMe) → O–Hf(MeCp)₂(OMe)* + CH₄), at about 10^3 s⁻¹. Its calculated uptake is at least tenfold faster on SiO₂ by all 4 methods."}}